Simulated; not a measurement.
{"property": "migration barrier of a dopant or an impurity", "host": "SiC", "host_structure": "4H", "guest": "Cr", "defect": "interstitial Cr", "charge": 1, "unpaired_electrons": 1, "choice_of_charge": "A rough first look in r²SCAN tried the charges +3, +2, +1 and 0. This one was taken as the lowest of those over part of the gap. It needn't be the stable one at a given Fermi level.", "definition": "The highest point of the lowest path that was found on which the guest can travel without end in at least one direction, counted from the defect's lowest form (a form is a relaxed local minimum), at a fixed charge and spin. As for diffusion in equilibrium, the path needn't pass through that form, though a guest that starts there has to get out of it first. The guest may take a host atom's site while that atom stays beside it (within 3.3 Å for the lowest form, unless the path has a lower one, and about 4.7 Å on the way, or 0.3 Å more in the larger cell). It leaves out the energy to form the defect, and any trapping at others.", "method": "Plane-wave PAW DFT in our DFT code, on the host's r²SCAN lattice, with the supercell fixed and all atoms free. Forms were relaxed from many starts and joined by climbing-image elastic bands, in r²SCAN at 420 eV, in 96 sites with one mean-value k-point. The search then went on from its low forms and hops in 400 sites with one mean-value k-point. In all it took 270 relaxations and 205 bands in r²SCAN. r²SCAN's barrier is from single points on the deciding structures, at 520 eV with 2×2×2 k-points. HSE06's adds to each of those the change from r²SCAN to HSE06 in the 96-site cell, where both relaxed the forms and the bands. HSE06 had no search of its own. The number of unpaired electrons was held, and a path on which it changes could be lower. A charged cell has a uniform background, and no correction, which would nearly cancel in a barrier. There is no zero-point, thermal, spin–orbit or added dispersion term.", "known_errors": "Against measured barriers of interstitials, r²SCAN missed 13 in covalent semiconductors, mostly silicon, by 0.11 eV on average (at worst 0.75 too low); 5 of H, Li and He in TiO₂, SnO₂ and In₂O₃ by 0.42 eV on average (at worst 1.15 too low); and 10 loosely measured ones, most in nitrides, by 0.43 eV on average (at worst 1.15 too low). HSE06 did about as well. None was of a halogen or in HfO₂, ZrO₂ or Al₂O₃, and a measured barrier can include trapping or be along a harder direction. The search can miss a lower form or path. A second one, with other random starts and twice the effort, moved 3 of 97 barriers by over 0.1 eV. VASP, on the same structures, came within 0.02 eV of 18 r²SCAN barriers of closed-shell defects in hosts with a gap, on average, and 0.11 at worst.", "doubts": ["Some of these results are doubtful; see the notes after them."], "migration_barrier_eV": {"r2SCAN": 3.22, "HSE06": 3.4}, "r2SCAN_barrier_is_for_travel": "within the (0 0 1) plane", "directions": {"about": "These are r²SCAN's as relaxed, and those by extent count from form A. Directions and planes are in the conventional cell, and stand for their equivalents, which together may span more dimensions than one path does. All but the lowest had a lighter search, and so are upper bounds.", "r2SCAN_barriers_by_extent_of_travel_eV": {"within the (0 0 1) plane": 3.21}}, "path": {"about": "Structures and energies here are r²SCAN's as relaxed, before the final single points, and energies count from form A. A letter stands for all of a form's copies by symmetry, and a hop may be taken either way. Up to five of the lowest forms are listed, with those on the path. Other atoms than those named may lie well off their sites.", "forms": {"A": {"r2SCAN_energy_eV": 0.0, "is": "Cr between the sites. Nearest to the guest are 3 Si at 2.13 Å, 6 C at 2.14 to 2.27 Å and at least 3 Si at 2.54 Å."}, "B": {"r2SCAN_energy_eV": 0.84, "is": "Cr between the sites. Nearest to the guest are 4 Si at 2.09 to 2.10 Å and 6 C at 2.17 to 2.22 Å."}, "C": {"r2SCAN_energy_eV": 1.15, "is": "Cr between the sites. Nearest to the guest are 1 C at 1.71 Å and 3 C at 2.08 to 2.13 Å."}, "D": {"r2SCAN_energy_eV": 1.27, "is": "Cr between the sites. Nearest to the guest are 1 C at 1.71 Å and 2 C at 2.08 to 2.12 Å."}, "E": {"r2SCAN_energy_eV": 1.34, "is": "Cr between the sites. Nearest to the guest are 4 C at 1.97 to 2.01 Å and 6 Si at 2.31 to 2.34 Å."}}, "hops": [{"hop": 1, "between": ["A", "A"], "largest_moves": "Cr by 3.1 Å", "r2SCAN_energies_along_it_eV": [0.0, 1.45, 2.76, 3.21, 3.19, 2.52, 1.08, 0.0], "is_the_highest": true, "its_moments_or_occupations_change_on_the_way": true}], "a_sequence_of_hops_that_repeats": [1], "at_the_highest_saddle": "Nearest to the guest are 1 C at 1.75 Å, 2 Si at 2.04 to 2.13 Å and 2 C at 2.04 to 2.15 Å."}, "other_spins_with_energies_over_this_lowest_form": [{"unpaired_electrons": 3, "lowest_form_eV": {"r2SCAN": 1.0, "HSE06": 0.92}, "top_of_its_path_eV": {"r2SCAN": 3.01, "HSE06": 3.01}}, {"unpaired_electrons": 5, "lowest_form_eV": {"r2SCAN_in_the_smaller_cell": 0.37}, "top_of_its_path_eV": {"r2SCAN_in_the_smaller_cell": 3.12}}], "r2SCAN_as_relaxed_by_sites_in_the_supercell_eV": {"96": 3.28, "400": 3.21, "96, for the larger cell's form and saddle": 3.26}, "structures": {"about": "The cells are the host's r²SCAN ones. The atoms are those within 4.5 Å of the guest, in Å from it, as r²SCAN relaxed them. The saddle needn't lie beside the lowest form.", "space_group": "P6_3mc (186)", "conventional_cell_ang": [[3.078, 0.0, 0.0], [-1.539, 2.665, 0.0], [0.0, 0.0, 10.077]], "supercell_ang": [[15.388, 0.0, 0.0], [-7.694, 13.326, 0.0], [0.0, 0.0, 20.153]], "lowest_form": ["Cr 0.00 0.00 0.00", "Si 0.00 -1.95 -0.85", "Si -1.69 0.98 -0.85", "Si 1.69 0.98 -0.85", "C 0.00 -1.81 1.14", "C -1.57 0.91 1.14", "C 1.57 0.91 1.14", "C -1.55 -0.89 -1.40", "C 1.55 -0.89 -1.40", "C 0.00 1.79 -1.40", "Si -1.58 -0.91 1.77", "Si 1.58 -0.91 1.77", "Si 0.00 1.83 1.77", "Si -3.09 -1.78 -0.77", "Si 3.09 -1.78 -0.77", "Si 0.00 3.57 -0.77", "C -3.09 -1.78 1.12", "C 3.09 -1.79 1.11", "C 0.00 3.57 1.11", "Si -1.54 -0.89 -3.31", "Si 1.54 -0.89 -3.31", "Si 0.00 1.77 -3.31", "C 3.16 1.82 -1.45", "C 0.00 -3.64 -1.45", "C 0.00 0.00 -3.92", "C -3.16 1.82 -1.45", "Si 0.00 -3.57 1.75", "Si -3.09 1.79 1.75", "Si 3.09 1.79 1.75", "C 0.00 1.78 3.64", "C 1.54 -0.89 3.64", "C -1.54 -0.89 3.64", "Si 0.00 0.00 4.26"], "highest_saddle": ["Cr 0.00 0.00 0.00", "C -0.26 -1.45 0.95", "Si -0.24 0.97 1.78", "C -0.21 0.57 -1.95", "Si -0.27 -1.36 -1.61", "C 1.32 1.52 0.77", "Si 1.36 1.49 -1.25", "C -1.75 1.46 0.75", "Si -1.76 1.44 -1.21", "Si 1.36 -2.16 1.40", "C 2.84 -1.21 0.72", "C 1.35 -2.16 -1.90", "Si -1.84 -2.18 1.42", "Si 2.86 0.56 1.37", "Si 2.84 -1.22 -1.18", "C 2.87 0.56 -1.81", "C -1.85 -2.19 -1.91", "C -0.23 0.62 3.49", "C -3.30 -1.23 0.73", "Si -3.30 0.54 1.37", "Si -3.30 -1.23 -1.17", "C -3.30 0.55 -1.80", "Si 1.32 3.29 1.37", "Si -0.22 0.55 -3.79", "C 1.31 3.25 -1.81", "Si -1.77 3.27 1.36", "C -1.76 3.22 -1.80", "C 1.32 -2.10 3.28", "Si 1.34 -0.33 3.94", "C 1.32 -3.91 0.72", "C -0.23 4.14 0.73", "Si -0.23 4.12 -1.17", "Si 1.32 -3.91 -1.18", "C -1.79 -2.11 3.30", "Si -1.80 -0.33 3.94", "C -1.79 -3.91 0.72", "C 2.84 0.57 3.26", "Si -1.79 -3.92 -1.18"]}, "notes_on_the_results": {"doubts": ["If the spin changes on the way, to 3 unpaired electrons, the barrier in r²SCAN could be as low as 3.01 eV. The crossing between the spins wasn't calculated.", "If the spin changes on the way, to 3 unpaired electrons, the barrier in HSE06 could be as low as 3.01 eV. The crossing between the spins wasn't calculated.", "If the spin changes on the way, to 5 unpaired electrons, the barrier in r²SCAN in the smaller cell could be as low as 3.12 eV. The crossing between the spins wasn't calculated."]}, "warnings_in_any_run_including_those_set_aside": {"cutoff_below_recommended": "The cutoff of 420 eV is below the recommended 500 eV.", "changed_orbitals": "An atom's p, d or f electrons moved to other orbitals or atoms between two SCF runs.", "changed_spin": "The magnetic moment of an atom or the cell changed by 0.3 Bohr magnetons between two SCF runs.", "neb_electronic_states": "The barrier may be based on energies from two different electronic states.", "neb_end_point": "The first end point has a residual force of 0.0625 eV/Å, so the barrier from this end point is underestimated.", "barrier_in_doubt": "The path is highest at an end point, so it has no barrier, to the accuracy of force_tolerance."}, "run_times": ["a first look at one charge, with several r²SCAN relaxations side by side, in our DFT code (97 atoms): 294 s on 16 vCPUs (AMD EPYC).", "a stretch of the search, which is many r²SCAN relaxations and elastic bands, in our DFT code, 8 runs (97 atoms): 148 to 6,856 s each on 16 vCPUs (AMD EPYC).", "r²SCAN single point, in our DFT code, 10 runs (97 atoms): 12 to 30 s each on 16 vCPUs (AMD EPYC).", "a stretch of the search, which is many r²SCAN relaxations and elastic bands, in our DFT code, 7 runs (401 atoms): 1,020 to 8,306 s each on 32 vCPUs (AMD EPYC).", "r²SCAN single point, at the higher cutoff and on the finer mesh, in our DFT code, 8 runs (401 atoms): 655 to 1,585 s each on 16 vCPUs (AMD EPYC).", "relaxations in r²SCAN and then in HSE06, in our DFT code, 2 runs (97 atoms): 148 to 197 s each on 16 vCPUs (AMD EPYC).", "elastic bands in r²SCAN and then in HSE06, with their ends' relaxations, in our DFT code, 6 runs (97 atoms): 1,166 to 2,016 s each on 16 vCPUs (AMD EPYC).", "HSE06 single point, in our DFT code, 2 runs (97 atoms): 64 to 109 s each on 16 vCPUs (AMD EPYC)."]}